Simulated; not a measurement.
{"formula": "As2Te3", "space_group": "C2/m", "property": "the elastic constants, and the bulk, shear and Young's moduli", "method": {"name": "small strains, starting from the crystal as relaxed in r²SCAN+D4", "program": "our DFT code", "run_in": "r²SCAN+D4", "as_run": ["Our DFT code strained the relaxed crystal, in r²SCAN+D4."], "by_quantity": ["bulk modulus: r²SCAN+D4, Hill's mean"], "in_general": "The cell is strained slightly along each independent direction, its atoms are relaxed, and the elastic constants are read from the stresses, in the ground state's own method and magnetic order. The moduli are Hill's means for a dense polycrystal at 0 K. They say how a perfect crystal gives at first, and nothing of when it yields or breaks. Our DFT code, VASP or ABINIT gives the forces and stresses, and our own scripts fit the constants to them. Outside our DFT code they also relax the atoms, and they correct VASP's stress for its cutoff.", "caveats": ["The moduli of chains, molecules or separate atoms can depend strongly on how dispersion forces are treated. In our tests on seven such crystals, rVV10 multiplied r²SCAN's bulk modulus by 1.0 to 2.1, most in a noble gas and least in those with hydrogen bonds."]}, "notes": ["Our DFT code strained the relaxed crystal, in r²SCAN+D4.", "The moduli of chains, molecules or separate atoms can depend strongly on how dispersion forces are treated. In our tests on seven such crystals, rVV10 multiplied r²SCAN's bulk modulus by 1.0 to 2.1, most in a noble gas and least in those with hydrogen bonds."], "caution": "Some of these results are doubtful; see the notes after them.", "structure": {"cell": {"a": 14.699, "b": 4.021, "c": 10.038, "beta": 94.68}, "sites": [["As", "4i", 0.1188, 0, 0.437], ["As", "4i", 0.2943, 0, 0.8587], ["Te", "4i", 0.1292, 0, 0.9689], ["Te", "4i", 0.2785, 0, 0.3352], ["Te", "4i", 0.4637, 0, 0.7119]], "relaxed_in": "r²SCAN+D4", "starting_structure": "a measured one from the Crystallography Open Database"}, "values": {"bulk_modulus_in_GPa": 24, "shear_modulus_in_GPa": 17, "Young's_modulus_in_GPa": 41}, "notes_on_the_results": {"notes": ["Elastic constants in GPa (atoms relaxed under strains of about 1%, x along a and y in the plane of a and b): C₁₁ = 35.5, C₁₂ = 7.0, C₁₃ = 6.8, C₂₂ = 90.8, C₂₃ = 23.3, C₃₃ = 39.9, C₄₄ = 33.2, C₅₅ = 13.7, C₆₆ = 9.4, C₁₅ = −5.4, C₂₅ = 7.3, C₃₅ = −2.7, C₄₆ = 5.0.", "A polycrystal, by Hill's mean: bulk modulus 23.7 GPa, shear modulus 17.0 GPa, Young's modulus 41.1 GPa, Poisson's ratio 0.21. The crystal is so anisotropic that the mean is only a rough guide, since Reuss's and Voigt's bounds put the shear modulus between 14.1 and 19.9 GPa.", "A scan of these strained cells with the program dftd4 found no sharp step in D4."]}, "run_times": {"this_calculation": ["Our DFT code, r²SCAN+D4 relaxation in a fixed cell for the elastic constants, 9 runs (10 atoms, 180 k-points): from 31 s (5 steps) to 2.0 min (6 steps) on 16 vCPUs, summing to 9.1 min.", "Our DFT code, r²SCAN+D4 single point for the elastic constants (10 atoms, 180 k-points): 13 s on 4 vCPUs (AMD EPYC).", "dftd4, D4 dispersion coefficients under strain (10 atoms): 2 s on 4 vCPUs (Intel Xeon).", "Together these used 2.4 vCPU-hours."]}}